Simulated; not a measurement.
{"formula": "HfTi2Pd2", "space_group": "I4/mmm", "property": "magnetic ground state among collinear orders", "method": {"name": "r²SCAN", "program": "dft", "known_error": "On metals with no moment on V to Ni or in an f shell in our tests, it told rightly whether a magnet has a net moment or is an antiferromagnet in 4 of 7, gave moments to 7 of 18 that have no magnetic order, and made weak magnets' moments several times too large. Its competing phases and elements may have used any of our builds. Put on one zero, their energies agreed within 0.13 meV per atom in nine of ten, but about one magnetic run in fifty ended in another state."}, "notes": ["The moments are spins alone, and a site's is that within a sphere whose radius is about 0.4 of its atom's shortest bond.", "The values with spin–orbit coupling rest on a further run, with no atom moved and the spins started along c. All the others leave it out."], "caution": "Some of these results are doubtful; see the notes after them.", "values": {"magnetic_order": "ferromagnetic", "kind_of_order_is_decided_in_this_method": false, "net_moment_μB_per_formula_unit": 0.3, "magnetisation_T": 0.041, "site_moments_μB": {"Hf": 0.19}, "spin_polarisation_at_fermi_level_percent": -7, "with_spin_orbit": {"sizes_of_spin_moments_μB": {"Hf": 0.18}, "net_spin_moment_μB_per_formula_unit": 0.26}, "without_it_on_the_same_k_points": {"sizes_of_spin_moments_μB": {"Hf": 0.18}, "net_spin_moment_μB_per_formula_unit": 0.26}, "list_of_orders": [{"order": "parallel spins", "energy_meV_per_magnetic_atom": 0}, {"order": "spins opposed in all of the Hf–Hf pairs at 9.26 Å", "energy_meV_per_magnetic_atom": 0.1}, {"order": "no moments", "energy_meV_per_magnetic_atom": 4.2}]}, "structure": {"cell": {"a": 3.046, "c": 17.964}, "sites": [["Hf", "2a", 0, 0, 0], ["Ti", "4e", 0, 0, 0.201], ["Pd", "4e", 0, 0, 0.39]], "relaxed_in": "r²SCAN", "starting_structure": "a calculated one from the Alexandria database"}, "ground_state": {"method": "r²SCAN", "program": "dft", "energy_above_hull_meV_per_atom": 36}, "notes_on_the_results": {"notes": ["By their coarse meshes of k-points, the list's energies can be several meV off.", "The polarisation is averaged over about 0.1 eV, and is negative since it favours the minority spin.", "The magnetic order is undecided, since the lowest states are too close to rank with confidence. The values are for one of them. DFT often gives a metal weak moments that the real one lacks, so this one's may not be real.", "This is the lowest state found from five collinear starts. The list's distances and energies, per Hf, are from rougher runs with fewer k-points, on the structure relaxed from parallel spins. With the two compared states relaxed and with the full k-points, the best other state lies 1.2 meV per Hf higher."]}}